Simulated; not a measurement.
{"material": "amorphous Zn₅₇Al₁₈Si₁₈Sn₇ oxide", "nominal_atomic_percent": {"Al": 7.69, "O": 57.26, "Si": 7.69, "Sn": 2.99, "Zn": 24.36}, "how_its_cells_were_made": "The learned potential PET-MAD-S 1.6 cooled 6 melts of about 102 atoms (starting temperature 2700 to 3000 K) at 58 to 66 K/ps, with its pressure corrected to DFT's, to 45% of their starting temperature, and then to 300 K in a few ps. VASP, in r²SCAN+rVV10 without spin, then relaxed each glass's atoms and volume at 0 K. Springs kept the hot anions from pairing. So fast a quench leaves more disorder than a real glass has, and the composition may really crystallise or unmix.", "cell": "Number 1 of 6. One cell's values scatter about the glass's.", "atoms_in_the_cell": {"Al": 8, "O": 59, "Si": 8, "Sn": 3, "Zn": 25}, "structure": {"method": "A learned potential's quench, last relaxed in r²SCAN+rVV10 by our DFT code.", "cubic_cell_side_angstrom": 10.864, "positions_angstrom": {"Al": [[7.38, 6.6, 2.96], [8.27, 3.72, 6.84], [5.84, 1.5, 7.5], [1.46, 1.64, 3.26], [0.6, 7.13, 7.05], [10.64, 10.76, 4.39], [0.31, 9.3, 2.06], [2.8, 6.23, 8.81]], "O": [[8.85, 9.06, 10.23], [3.21, 10.24, 1.45], [9.82, 9.5, 3.19], [7.16, 3.97, 10.02], [3.84, 4.91, 8.3], [5.41, 6.08, 10.17], [8.74, 10.08, 7.45], [4.1, 4.63, 5.41], [2.84, 0.53, 10.08], [2.98, 3.48, 10.74], [3.79, 7.4, 3.56], [2.09, 5.13, 3.26], [6.26, 8.03, 3.24], [7.38, 9.87, 5.02], [1.74, 1.69, 1.38], [5.82, 9.31, 10.14], [2.59, 6.38, 10.57], [5.26, 1.16, 0.81], [0.03, 8.51, 8.1], [9.24, 1.0, 4.46], [7.37, 2.21, 1.67], [10.82, 9.79, 5.83], [10.01, 6.58, 6.28], [6.55, 4.64, 6.74], [8.4, 6.92, 4.32], [1.02, 10.73, 3.07], [0.34, 3.1, 3.23], [7.28, 10.43, 1.67], [7.4, 2.13, 6.91], [10.52, 3.18, 9.81], [7.53, 5.19, 2.02], [3.19, 2.14, 3.5], [3.48, 7.79, 8.27], [8.91, 4.87, 8.06], [1.96, 2.81, 7.81], [0.71, 10.25, 0.5], [0.92, 1.36, 5.0], [6.1, 10.62, 7.59], [0.12, 0.24, 8.23], [4.71, 4.16, 1.9], [5.24, 2.33, 8.93], [8.15, 7.78, 1.73], [8.67, 6.41, 10.36], [4.48, 1.82, 6.39], [10.6, 5.67, 3.8], [3.52, 10.04, 4.87], [6.11, 3.28, 4.42], [1.48, 8.06, 2.54], [7.05, 8.01, 8.14], [5.15, 7.88, 5.81], [8.0, 0.92, 9.61], [1.81, 7.52, 5.87], [0.39, 4.94, 1.28], [5.79, 0.69, 3.41], [1.18, 5.86, 8.12], [8.9, 4.37, 5.24], [9.99, 2.74, 7.04], [5.98, 5.88, 4.29], [10.58, 7.95, 0.73]], "Si": [[2.09, 0.26, 0.63], [6.45, 0.92, 1.96], [10.34, 9.87, 7.33], [5.19, 7.36, 4.3], [5.75, 4.56, 5.32], [9.0, 7.75, 0.35], [0.6, 4.65, 2.86], [9.46, 5.89, 4.95]], "Sn": [[7.85, 9.38, 3.2], [4.32, 0.96, 4.66], [7.4, 9.94, 9.07]], "Zn": [[0.01, 9.31, 9.89], [3.97, 5.18, 0.35], [5.2, 7.74, 9.17], [3.34, 3.71, 6.87], [0.3, 4.09, 8.08], [8.06, 0.6, 5.91], [6.89, 5.55, 0.31], [6.59, 8.95, 6.47], [9.04, 4.4, 10.0], [3.71, 4.17, 3.55], [4.51, 10.41, 10.78], [5.65, 4.46, 8.77], [3.85, 2.47, 1.31], [3.27, 2.29, 9.22], [6.74, 2.16, 10.45], [1.93, 6.9, 4.11], [3.03, 9.25, 3.12], [9.6, 1.66, 8.82], [10.02, 2.69, 4.87], [6.59, 3.66, 2.62], [0.92, 1.52, 6.88], [8.21, 6.57, 8.19], [1.1, 3.4, 0.2], [3.39, 8.47, 6.43], [1.31, 6.75, 1.01]]}}, "density": {"method": "The volume that VASP's r²SCAN+rVV10 gave after the learned potential's quench.", "known_error": "It was 4% from the measured density (root mean square) in 45 oxide glasses and dense films.", "g_per_cm3": 4.37}, "thermal_conductivity": {"method": "Calculated by the harmonic theory of Allen and Feldman, in r²SCAN+rVV10 without spin, by our plane-wave PAW DFT code. That relaxed the cell's atoms again at its volume, to 0.003 eV/Å, and found its force constants by perturbation theory, at 500 eV and Γ. They were interpolated to 4×4×4 wavevectors, with the long-ranged forces of the Born charges. A mode's diffusivity sums its couplings to the others by the heat flux, and we gave that sum's delta function a Gaussian's standard deviation of 1.2 meV, which is four spacings of the lower half of the modes. The modes have Bose–Einstein statistics, and the structure is frozen at every temperature. Anharmonicity, the long free paths of sound waves, any electrons' heat and a film's interfaces are left out.", "known_error": "It usually reads low, and it failed its check on films. For about 55 bulk oxide glasses at room temperature, it gave a median 0.8 of the measured value, and 0.65 to 1.1 for eight in ten. About a quarter of those were measured as diffusivities, which we multiplied by our own heat capacities. For 19 oxide and nitride films the median was 0.8 too, but that range was 0.5 to 1.6, and it predicted the changes between one laboratory's films no better than assuming none. In–Zn and In–Ga–Zn oxides read 0.45 to 0.75, and no oxide of Hf or Zr could be checked. Other temperatures are nearly unchecked, and the cold values can be much lower still, as Si₃N₄'s was at 100 K.", "at_300_k_w_per_m_k": 0.689, "along_x_y_and_z_at_300_k_w_per_m_k": [0.666, 0.715, 0.687], "by_temperature_w_per_m_k": {"100 K": 0.383, "150 K": 0.507, "200 K": 0.591, "250 K": 0.649, "300 K": 0.689, "400 K": 0.741, "500 K": 0.77, "600 K": 0.787}}, "dielectric_response": {"method": "Perturbation theory in r²SCAN+rVV10 by our DFT code, on a shifted 2×2×2 mesh, with the ions' part from the harmonic modes at Γ. One soft mode can dominate that part in a cell.", "known_error": "These weren't themselves checked against measurements. In 356 oxide cells both constants were a median 2% above those of a method in VASP, whose static constant erred by about 25% against measured oxides. That one was 1.6 to 1.8 times too high for five of nine films with much La or Zr, and only 0.4 to 0.6 of the four highest measured constants, those of Nb₂O₅, SrTa₂O₆, LaLuO₃ and a bismuth borate.", "electronic_dielectric_constant": 3.23, "static_dielectric_constant": 9.46, "mean_born_charges_e": {"Al": 2.78, "O": -1.86, "Si": 3.14, "Sn": 3.82, "Zn": 2.04}}, "run_times": ["r²SCAN+rVV10 relaxation, perturbation theory with a field and Allen–Feldman sums in our DFT code (103 atoms): 638 s on 16 vCPUs (AMD EPYC)."]}